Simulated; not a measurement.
{"formula": "Ag2CuRhO4", "space_group": "P2/m", "property": "relaxed structure and formation energy", "method": {"name": "r²SCAN", "program": "dft", "known_error": "On oxides and halides in our tests, it missed measured formation enthalpies by 0.07 eV per atom and volumes by 1% on average. Its competing phases and elements may have used one too. Put on one zero, their energies agreed within 0.13 meV per atom in nine of ten, but about one magnetic run in fifty ended in another state."}, "notes": ["A learned potential took the relaxation's first steps, and DFT finished it. No distortion of lower symmetry was looked for, except any that an order of spins or orbitals brings, so the crystal may be unstable against one.", "The hull is built from a list of measured and predicted phases of these elements, in the same method. Most of those were relaxed by a learned potential and then loosely by DFT, which in a few left the potential's cell as it was.", "In our tests the cohesive energies of 22 transition metals missed by 0.4 eV per atom on average, and a compound carries its elements' errors in proportion.", "A label such as Ag1 counts that element's sites, in the structure's order.", "The formation energy is relative to fcc Ag, fcc Cu, fcc Rh and O₂ molecules.", "Our list of phases has no other structure of this formula, so none was compared.", "r²SCAN binds monovalent Cu in oxides too weakly against divalent Cu and the metal, by about 0.1 eV for each Cu atom in our test against measurement. So it makes Cu₂O unstable against CuO and Cu, though the real one is stable.", "Without a U, r²SCAN can turn an insulating oxide or halide with moments into a metal.", "r²SCAN can give a metal moments that are too large, or that the real one lacks, and can choose the wrong order."], "caution": "Some of these results are doubtful; see the notes after them.", "structure": {"cell": {"a": 5.222, "b": 3.026, "c": 6.447, "beta": 106.15}, "sites": [["Ag", "1a", 0, 0, 0], ["Ag", "1e", 0.5, 0.5, 0], ["Cu", "1f", 0, 0.5, 0.5], ["Rh", "1g", 0.5, 0, 0.5], ["O", "2m", 0.109, 0, 0.3366], ["O", "2n", 0.3858, 0.5, 0.6628]], "relaxed_in": "r²SCAN", "before_relaxation": {"source": "a calculated one, made by putting other elements into a structure from the Materials Project or the Crystallography Open Database and relaxing it with the learned potential PET-OMat", "space_group": "P2/m", "cell": {"a": 5.392, "b": 3.047, "c": 6.49, "beta": 106.31}, "sites": [["Ag", "1a", 0, 0, 0], ["Ag", "1e", 0.5, 0.5, 0], ["Cu", "1f", 0, 0.5, 0.5], ["Rh", "1g", 0.5, 0, 0.5], ["O", "2m", 0.1181, 0, 0.3442], ["O", "2n", 0.4094, 0.5, 0.6686]]}}, "values": {"formation_energy_eV_per_atom": -0.636, "energy_above_hull_meV_per_atom": 0, "cohesive_energy_eV_per_atom": 3.94, "band_gap_eV": 0.0, "states_at_fermi_level_per_eV_per_atom": 0.05, "unenhanced_sommerfeld_coefficient_mJ_per_K2_per_mol_of_atoms": 0.12, "density_g_per_cm3": 7.57, "volume_Å3_per_atom": 12.23, "magnetic_order": "antiferromagnetic", "kind_of_order_is_decided_in_this_method": true, "net_moment_μB_per_formula_unit": 0.0, "dimensions_of_bonding": 3, "is_polar": false, "nearest_neighbours_Å": {"Cu–O": 2.0, "Rh–O": 2.02, "Ag–O": 2.08}, "neighbours": {"Ag1": "2 O at 2.08 Å (180° apart) and 6 Ag (4 at 3.02 and 2 at 3.03 Å)", "Ag2": "2 O at 2.09 Å (180° apart) and 6 Ag (4 at 3.02 and 2 at 3.03 Å)", "Cu": "6 O (2 at 2.00 and 4 at 2.01 Å) [CuO₆ octahedron, angles 83 to 97°]", "Rh": "6 O at 2.02 Å [RhO₆ octahedron, angles 83 to 97°]", "O1": "2 Cu at 2.01 Å, 1 Rh at 2.02 Å and 1 Ag at 2.08 Å", "O2": "1 Cu at 2.00 Å, 2 Rh at 2.02 Å and 1 Ag at 2.09 Å"}, "shortest_distances_of_other_pairs_Å": {"Cu–Rh": 3.02, "Cu–Cu": 3.03, "Rh–Rh": 3.03, "Ag–Cu": 3.54, "Ag–Rh": 3.54}, "lowest_mixture_of_other_formulas": [{"formula": "RhO2", "space_group": "P4_2/mnm", "share_of_atoms": 0.375, "formation_energy_eV_per_atom": -0.956, "structure_is_from": "the Materials Project"}, {"formula": "Ag3O", "space_group": "P-31m", "share_of_atoms": 0.25, "formation_energy_eV_per_atom": -0.128, "structure_is_from": "the Materials Project"}, {"formula": "AgCuO2", "space_group": "P6_3/mmc", "share_of_atoms": 0.25, "formation_energy_eV_per_atom": -0.511}, {"formula": "CuO", "space_group": "C2/c", "share_of_atoms": 0.125, "formation_energy_eV_per_atom": -0.771, "structure_is_from": "the Materials Project"}], "energy_above_that_mixture_meV_per_atom": -21}, "notes_on_the_results": {"notes": ["The states at the Fermi level are averaged over about 0.1 eV. Its bands overlap so little that this average may be what gives it most of them, so they and the Sommerfeld coefficient are only rough.", "Through its 6 O, Cu shares edges with 2 Cu and 4 Rh. Through its 6 O, Rh shares edges with 4 Cu and 2 Rh. That count leaves out Ag.", "The AgCuO₂ in the mixture lies 28 meV per atom below a measured form, which is in space group C2/m (COD 1509290).", "Any gap is under 0.05 eV, as the valence and conduction bands touch or nearly do. They are at most 0.03 eV apart."]}, "run_times": {"relaxation_and_ground_state": ["r²SCAN single point, 15 runs (8 atoms): from 9 s (270 k-points, light settings) to 21 s (288 k-points, spin-polarised, light settings) on 4 vCPUs (AMD EPYC), summing to 3.7 min.", "r²SCAN single point, 10 runs (spin-polarised): from 10 s (16 atoms, 147 k-points, light settings) to 47 s (16 atoms, 480 k-points) on 16 vCPUs, summing to 3.5 min.", "r²SCAN relaxation, 4 runs (spin-polarised): from 22 s (8 atoms, 360 k-points, 7 steps) to 97 s (16 atoms, 480 k-points, 5 steps) on 16 vCPUs, summing to 3.8 min.", "r²SCAN single point with band energies, 3 runs (16 atoms, 480 k-points, spin-polarised): from 29 s (bands at 25 k-points) to 57 s (bands at 326 k-points) on 16 vCPUs (AMD EPYC), summing to 2.0 min.", "Together these used 2.7 vCPU-hours."]}}